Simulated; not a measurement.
{"formula": "YMgCu10", "space_group": "Pmmm", "property": "plasma frequency and Fermi velocity", "method": {"name": "r²SCAN", "program": "The DFT code and BoltzTraP2 26.3.1", "known_error": "In our tests on 28 metals, its plasma frequencies missed the measured ones by 13% in the median and were mostly too high, most of all in the magnets Fe and FeSn, at 1.7 and 2.6 times the measured."}, "notes": ["BoltzTraP2 interpolated the bands from 3696 irreducible k-points. The sums over the Fermi surface are at 300 K, without spin–orbit coupling. The plasma frequency is Drude's, unscreened. All electrons are taken to have one mean free path λ, which isn't calculated. Correlations that make electrons heavier are left out."], "structure": {"cell": {"a": 4.041, "b": 4.912, "c": 8.493}, "sites": [["Y", "1a", 0, 0, 0], ["Mg", "1g", 0, 0.5, 0.5], ["Cu", "1d", 0.5, 0, 0.5], ["Cu", "1f", 0.5, 0.5, 0], ["Cu", "2q", 0, 0, 0.3424], ["Cu", "2r", 0, 0.5, 0.1786], ["Cu", "4v", 0.5, 0.2489, 0.2516]], "relaxed_in": "r²SCAN", "starting_structure": "a calculated one from the Alexandria database"}, "values": {"plasma_frequency_eV": 5.57, "rms_fermi_velocity_1e5_m_per_s": 6.63, "resistivity_times_mean_free_path_1e-16_ohm_m2": 11.2, "lowest_plasma_frequency_eV": 4.62, "highest_plasma_frequency_eV": 6.6, "resistivity_times_mean_free_path_along_best_axis_1e-16_ohm_m2": 8.42, "resistivity_times_mean_free_path_along_worst_axis_1e-16_ohm_m2": 15.0}, "ground_state": {"method": "r²SCAN", "program": "dft", "energy_above_hull_meV_per_atom": 31, "magnetic_order": "none"}, "notes_on_the_results": {"notes": ["The plasma frequency is 6.60 eV along a, 5.29 along c and 4.62 along b, with a root mean square of 5.57. On their own k-mesh, these sums have 0.38 states per eV and atom at the Fermi level.", "The resistivity times λ is 8.42 × 10⁻¹⁶ Ω m² along a, 12.0 along c and 15.0 along b, with a harmonic mean of 11.2."]}, "run_times": {"this_property": ["r²SCAN single point with band energies, 15 runs (12 atoms, 252 k-points): from 13 s (bands at 92 k-points) to 34 s (bands at 616 k-points) on 16 vCPUs (AMD EPYC), summing to 5.8 min.", "BoltzTraP2, band interpolation and Boltzmann transport, 4 runs (12 atoms, 8 bands): from 8 s (216 irreducible k-points) to 18 s (1,368 irreducible k-points) on 4 vCPUs (AMD EPYC), summing to 46 s.", "BoltzTraP2, band interpolation and Boltzmann transport (12 atoms, 8 bands, 3,696 irreducible k-points): 67 s on 32 vCPUs (AMD EPYC).", "Together these used 2.2 vCPU-hours."]}}